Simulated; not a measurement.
{"formula": "Mg2MnN2", "space_group": "C2/m", "property": "effective masses", "method": {"name": "r²SCAN without spin–orbit coupling or phonons, as the bare bands' conductivity masses, averaged over each edge's carriers at 300 K", "program": "The DFT code and BoltzTraP2 26.3.1", "known_error": "We have no test on magnets, whose masses depend strongly on the functional."}, "notes": ["A carrier's mass is the harmonic mean over directions.", "The distance to the next band is the least at one k-point, among the states within 0.1 eV of the edge.", "The moments are held in their order, which a real crystal may have lost at 300 K. Another order, even of nearly the same energy, can halve or double a heavy mass.", "Coordinates of k are in the reciprocal axes of the conventional cell.", "The remaining notes are on the crystal's structure and ground state.", "r²SCAN can choose the wrong magnetic order, or give one to a crystal that really has none."], "caution": "Some of these results are doubtful; see the notes after them.", "structure": {"cell": {"a": 9.769, "b": 4.241, "c": 6.203, "beta": 112.93}, "sites": [["Mg", "4i", 0.0114, 0, 0.2287], ["Mg", "4i", 0.3319, 0, 0.9286], ["Mn", "4i", 0.3487, 0, 0.4002], ["N", "4i", 0.1791, 0, 0.1064], ["N", "4i", 0.4972, 0, 0.7206]], "relaxed_in": "r²SCAN", "starting_structure": "a calculated one from the Materials Project"}, "values": {"electron_mass_mₑ": 1.5, "electron_masses_by_direction_mₑ": {"at 7° from [10−1]": 0.92, "along b": 1.5, "at 20° from [101]": 3.6}, "electron_density_of_states_mass_mₑ": 2.4, "effective_density_of_conduction_states_at_300_K_per_cm3": 9.3e+19, "conduction_bottom_at": "zone-boundary point k = (0, 0, 0.5)", "distance_to_the_next_conduction_band_of_its_spin_eV": 1.64, "hole_mass_mₑ": 1.2, "hole_masses_by_direction_mₑ": {"along b": 0.58, "at 25° from [101]": 1.8, "at 2° from [10−1]": 3.0}, "hole_density_of_states_mass_mₑ": 2.2, "effective_density_of_valence_states_at_300_K_per_cm3": 8.3e+19, "valence_top_at": "zone-boundary point k = (0.5, 0.5, 0)", "distance_to_the_next_valence_band_of_its_spin_eV": 0.84}, "ground_state": {"method": "r²SCAN", "program": "dft", "energy_above_hull_meV_per_atom": 64, "magnetic_order": "antiferromagnetic"}, "notes_on_the_results": {"notes": ["HSE06 puts the conduction bottom near k = (0.25, 0, −0.32), so the electrons' masses may differ from these.", "The gap of these bands, 0.31 eV, is well under HSE06's, 0.67, but HSE06 can overstate the gaps of such compounds, so either may be the nearer.", "The real crystal may be a metal, without these band edges.", "The remaining notes are on the crystal's structure and ground state.", "Without a U, the gap in r²SCAN of a compound with moments on an open d shell can be several times too narrow."]}, "run_times": {"this_property": ["r²SCAN single point with band energies, 5 runs (10 atoms, 324 k-points, spin-polarised): from 20 s (bands at 134 k-points) to 29 s (bands at 320 k-points) on 16 vCPUs (AMD EPYC), summing to 2.1 min.", "BoltzTraP2, band interpolation and Boltzmann transport (10 atoms, 4 bands, 656 irreducible k-points): 14 s on 4 vCPUs (AMD EPYC).", "Together these used 34 vCPU-minutes."]}}